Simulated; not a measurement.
{"formula": "BaSrPdF6", "space_group": "Aea2", "property": "lattice thermal conductivity", "of": {"temperature_K": 300}, "method": {"name": "the phonons' Boltzmann equation with three-phonon, four-phonon and isotope scattering, and wave-like tunnelling between branches, on forces from r²SCAN", "program": "The DFT code, phono3py 4.13 and FourPhonon 1.3, with our own scripts for the force constants", "known_error": "In our test of r²SCAN near 300 K on 7 crystals with such strongly damped phonons, it was typically a factor of 1.4 from the measured value, and mostly too low."}, "notes": ["Ba and Sr are ordered here on sites with like surroundings, over which a real sample may mix them at random. The conductivity is the ordered model's. Scattering by disorder is left out, so the disordered alloy's may be several times lower, above all where it mixes unlike masses.", "The conductivity is a mean over directions, for the perfect lattice as it is at 0 K, whether or not that survives to this temperature.", "The force constants were fitted to the forces in 78 randomly displaced supercells, with Born charges found by perturbation theory with r²SCAN.", "The strongest bonds set the cubic forces' share, which says little of a loosely held atom.", "The carriers' medians are weighted by the heat that each mode carries, and that of the free path needn't be the product of the other two. These medians follow whichever modes still carry the heat, so more scattering can raise them.", "Branches are counted from the lowest at each wavevector.", "The phonons' mesh has 486 wavevectors, and a listed mode's share of the heat is that of all its equivalent wavevectors together. The modes nearest Γ also stand for the longer waves that the mesh misses, so their shares, and those of the lowest frequencies, depend on the mesh. The four-phonon rates are sampled at random, so the lifetime and share of a mode that is scattered mostly that way can be far off.", "Tunnelling between branches is in the conductivity, and is left out of the shares of the heat and of the medians.", "An element's sites are numbered in the order in which the structure lists them.", "Wavevectors q are in the reciprocal axes of the conventional cell.", "The remaining notes are on the crystal's structure and ground state.", "In our tests on compounds of Rh, Ir, Pd, Pt or Au with oxygen or a halogen, the gap in r²SCAN was typically 30 to 50% narrower than HSE06's, which may itself be too wide."], "caution": "Some of these results are doubtful; see the notes after them.", "values": {"conductivity_W_per_m_K": 1.3, "conductivity_by_axis_W_per_m_K": {"a": 1.3, "b": 1.4, "c": 1.2}, "isotopically_pure_conductivity_W_per_m_K": 1.3, "conductivity_in_100_nm_grains_W_per_m_K": 1.1, "conductivity_by_axis_within_one_100_nm_grain_W_per_m_K": {"a": 1.1, "b": 1.1, "c": 1.1}, "frequency_below_which_heat_is_carried_in_100_nm_grains_cm-1": {"50%": 41, "90%": 198}, "percent_of_heat_by_the_lowest_three_branches_in_100_nm_grains": 60, "lattice_thermal_diffusivity_mm2_per_s": 0.59, "isochoric_heat_capacity_MJ_per_m3_K": 2.19, "heat_carriers": {"median_free_path_nm": 15, "median_speed_km_per_s": 2.0, "median_lifetime_ps": 6.7, "percent_of_heat_capacity_that_carries_half_the_heat": 0.65}, "frequency_below_which_heat_is_carried_cm-1": {"50%": 37, "90%": 179}, "percent_of_heat_by_frequency_cm-1": {"0 to 25": 27, "25 to 50": 38, "50 to 75": 7, "75 to 100": 6, "100 to 125": 5, "125 to 150": 4, "150 to 175": 3, "175 to 200": 2, "200 to 225": 2, "225 to 250": 2, "over 250": 4}, "percent_of_heat_by_branch": {"1": 24, "2": 28, "3": 16, "4": 1, "5": 1, "6": 1, "7 to 54": 29}, "modes_that_carry_the_most_heat": [{"branch": 3, "at": "q = (0, 1/9, 0)", "equivalent_wavevectors": 2, "frequency_cm-1": 25, "speed_km_per_s": 4.0, "lifetime_ps": 19, "percent_of_heat": 3.2}, {"branch": 2, "at": "q = (1/9, 1/9, 1/3)", "equivalent_wavevectors": 8, "frequency_cm-1": 24, "speed_km_per_s": 2.1, "lifetime_ps": 19, "percent_of_heat": 2.9}, {"branch": 3, "at": "q = (1/9, 1/9, 0)", "equivalent_wavevectors": 4, "frequency_cm-1": 38, "speed_km_per_s": 4.0, "lifetime_ps": 9.4, "percent_of_heat": 2.8}, {"branch": 3, "at": "q = (1/9, 0, 0)", "equivalent_wavevectors": 2, "frequency_cm-1": 26, "speed_km_per_s": 4.0, "lifetime_ps": 16, "percent_of_heat": 2.8}, {"branch": 2, "at": "q = (1/9, 0, 0)", "equivalent_wavevectors": 2, "frequency_cm-1": 15, "speed_km_per_s": 2.3, "lifetime_ps": 46, "percent_of_heat": 2.6}, {"branch": 1, "at": "q = (1/9, 1/9, 1/3)", "equivalent_wavevectors": 8, "frequency_cm-1": 21, "speed_km_per_s": 1.9, "lifetime_ps": 20, "percent_of_heat": 2.4}, {"branch": 2, "at": "q = (1/9, 0, 1/3)", "equivalent_wavevectors": 4, "frequency_cm-1": 20, "speed_km_per_s": 2.3, "lifetime_ps": 24, "percent_of_heat": 2.4}, {"branch": 1, "at": "q = (0, 1/9, 1/3)", "equivalent_wavevectors": 4, "frequency_cm-1": 19, "speed_km_per_s": 2.1, "lifetime_ps": 28, "percent_of_heat": 2.3}], "heat_capacity_weighted_anharmonic_linewidth_percent_of_frequency": 5.4, "that_linewidth_without_four_phonon_scattering_percent": 3.3, "cubic_forces_at_classical_thermal_displacements_percent_of_harmonic": 22, "four_phonon_percent_of_heat_carrying_phonons_scattering": 30, "tunnelling_percent_of_conductivity": 26}, "structure": {"cell": {"a": 5.979, "b": 5.985, "c": 16.951}, "sites": [["Ba", "4a", 0, 0, 0], ["Sr", "4a", 0, 0, 0.3238], ["Pd", "4a", 0, 0, 0.6678], ["F", "8b", 0.1621, 0.1617, 0.5837], ["F", "8b", 0.165, 0.1646, 0.751], ["F", "8b", 0.2479, 0.2572, 0.4066]], "relaxed_in": "r²SCAN", "starting_structure": "a calculated one from the Materials Project"}, "ground_state": {"method": "r²SCAN", "program": "dft", "energy_above_hull_meV_per_atom": 14, "magnetic_order": "none"}, "notes_on_the_results": {"notes": ["The conductivity would be 49% higher without four-phonon scattering, and unchanged in the relaxation-time approximation.", "Our own correction for the longest sound waves, which phono3py's mesh samples poorly, gives 11% of the conductivity.", "The grains' walls are taken to scatter every phonon. The conductivity in grains includes 0.34 W/(m K) of tunnelling, which was calculated again with the walls' scattering added to the modes' widths. The values by axis within one grain include tunnelling.", "Tunnelling isn't calculated again for the mean values without four-phonon scattering and with one isotope of each element, but is held at 0.34 W/(m K).", "By the fitted force constants, the lowest optical mode at Γ is 60 cm⁻¹, with 87% of its kinetic energy on F (61% on F1 and 25% on F2); and the lowest mode of the waves that double the cell, at the zone-boundary point q = (0, 0, 1), is 35 cm⁻¹, moving the atoms mostly along a, with 49% of its kinetic energy on Ba, 26% on F (13% on F3) and 24% on Sr. Under 40 cm⁻¹ the fit can be off by tens of cm⁻¹, and can hide a weak instability. A mode can be low because its atoms are heavy, so these shares needn't show which atom is held most loosely.", "At 300 K its phonons are strongly damped. Heat then also shifts their frequencies, which is left out, and can change the value by a third or more.", "A separate calculation of its harmonic spectrum, by frozen waves, found no imaginary mode at its own wavevectors."]}, "run_times": {"this_property": ["Drawing of randomly displaced supercells: 2 s on 4 vCPUs (AMD EPYC).", "r²SCAN single point, 60 runs: from 6 s (90 atoms, 2 k-points) to 20 s (90 atoms, 4 k-points) on 16 vCPUs (AMD EPYC), summing to 13 min.", "r²SCAN single point, 22 runs: from 15 s to 25 s (both of those: 54 atoms, 4 k-points) on 4 vCPUs (AMD EPYC), summing to 7.2 min.", "r²SCAN DFPT permittivity and Born charges with their ground state (18 atoms, 75 k-points, further k-points of its own for the field's response): 19 s on 16 vCPUs (AMD EPYC).", "phono3py and FourPhonon, phonon Boltzmann transport with three-phonon scattering and randomly sampled four-phonon processes, after a fit of force constants to given forces (18 atoms, 486 three-phonon q-points): 10 min on 16 vCPUs (AMD EPYC).", "Together these used 6.9 vCPU-hours."]}}